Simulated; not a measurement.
{"formula": "SrCo(PO4)2", "space_group": "R-3", "property": "electric field gradients and quadrupole couplings", "method": {"name": "r²SCAN+U (U = 2.3 eV on Co)", "program": "dft", "known_error": "In our tests on 74 crystals, none a known magnet or with a U, 83 quadrupole couplings lay typically 10% from the measured ones, but small ones can be far off, and in four salts with nearly degenerate d orbitals Fe's Mössbauer splittings were mostly 1.6 to 3 times too large."}, "notes": ["The gradients are for atoms at rest. Vzz is the tensor's principal value of largest size. A coupling is the size of eQVzz/h, for the isotope's tabulated quadrupole moment Q (Stone, IAEA, INDC(NDS)-0833, 2021). A site's number counts its element's sites in the structure's order.", "The gradients are those of the magnetic state, whose order, uneven filling of the orbitals or slight distortion can give a site a gradient or an asymmetry that the structure's symmetry forbids. Where it makes a site's atoms differ, the largest is given. An NQR line leaves out the hyperfine field of that order, which would split it.", "The remaining notes are on the crystal's structure and ground state.", "In our tests on oxides, the gap in r²SCAN with a U missed measured ones by 0.5 eV on average, and was about as often too wide as too narrow.", "r²SCAN+U can choose the wrong magnetic order, or give one to a crystal that really has none."], "caution": "The crystal's structure or ground state is in some doubt; see the notes after the results.", "values": {"sites": {"Sr": {"Vzz_1e21_V_per_m2": 7.27, "asymmetry": 0.0, "isotope": "87Sr", "quadrupole_coupling_size_MHz": 53.6, "highest_NQR_line_MHz": 8.93}, "Co": {"Vzz_1e21_V_per_m2": 12.6, "asymmetry": 0.0, "Vzz_axis": "along c", "isotope": "59Co", "quadrupole_coupling_size_MHz": 128, "highest_NQR_line_MHz": 27.4}, "P": {"Vzz_1e21_V_per_m2": -1.68, "asymmetry": 0.0}, "O1": {"Vzz_1e21_V_per_m2": 6.68, "asymmetry": 0.0, "isotope": "17O", "quadrupole_coupling_size_MHz": 4.13, "highest_NQR_line_MHz": 1.24}, "O2": {"Vzz_1e21_V_per_m2": 11.4, "asymmetry": 0.72, "isotope": "17O", "quadrupole_coupling_size_MHz": 7.03, "highest_NQR_line_MHz": 1.95}}}, "structure": {"cell": {"a": 4.648, "c": 21.662}, "sites": [["Sr", "3a", 0, 0, 0], ["Co", "3b", 0, 0, 0.5], ["P", "6c", 0, 0, 0.2385], ["O", "6c", 0, 0, 0.3086], ["O", "18f", 0.0034, 0.3615, 0.8843]], "relaxed_in": "r²SCAN+U (U = 2.3 eV on Co)", "starting_structure": "a calculated one from the Alexandria database"}, "ground_state": {"method": "r²SCAN+U", "program": "dft", "energy_above_hull_meV_per_atom": 117, "magnetic_order": "antiferromagnetic"}, "notes_on_the_results": {"notes": ["By Löwdin's projections, Co's d orbitals hold 6.99 electrons, and dxy + dx²−y² − (dxz + dyz)/2 − dz² is +0.44, with z along the axis of Vzz. These counts move charge from anions to cations, so they compare only between sites with like neighbours, and to about 0.03 electron. A positive imbalance makes Vzz more positive, but uneven p orbitals, which aren't counted, often outweigh it.", "The remaining notes are on the crystal's structure and ground state.", "The electrons with a U may settle in several states, and this is the lowest that a search found in this cell."]}, "run_times": {"this_property": ["r²SCAN+U single point with electric field gradients (24 atoms, 196 k-points, spin-polarised): 49 s on 16 vCPUs (Intel Xeon).", "r²SCAN+U single point (24 atoms, 196 k-points, spin-polarised): 45 s on 16 vCPUs (Intel Xeon).", "Together these used 25 vCPU-minutes."]}}